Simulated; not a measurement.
{"material": "MgEr on GaP(001)", "family": "metallic compounds on III–V and II–VI semiconductors", "design": {"semiconductor": "GaP", "face": "(001)", "contact": "MgEr"}, "name": "MgEr on GaP(001)", "semiconductor": "GaP", "semiconductor_face": "(001)", "contact": "MgEr", "contact_structure": "relaxed from COD 1524576", "contact_space_group": "Pm-3m", "spin": "none, so any magnetic order is left out", "terminating_element": null, "segregated_element": null, "method": "Periodic cells of alternating semiconductor and contact, each with two interfaces and its own orientation of the contact, which takes the strain. The learned potential PET-MAD chose each cell's endings and arrangement. Our DFT code then relaxed all but the semiconductor's middle in r²SCAN (PAW, 480 eV). A barrier joins r²SCAN's Fermi level to the bulk's HSE06 band edges through the electrostatic potential in that middle, with spin–orbit coupling in the valence edge. It and the interface energy are means of the cell's two interfaces. The interface energy is against the bulk semiconductor and the strained contact, whose strain energy is the learned potential's, at the chemical potentials given, which are in the middle of any range that is left free, and against the pure element for any added atoms. That with no reservoir has each cell at the potentials that favour it least, of those that the two crystals allow. A relaxation has settled once its forces are under 0.12 eV/Å and the next step promises under 0.03 eV, or once they are under 0.35 eV/Å and two steps have gained under 0.03 eV.", "check_against_measurements": {"summary": "This method failed its comparison with measurements on such contacts. Against 47 published barriers of cleanly laid contacts on III–V crystals, nearly all pure metals and two on an antimony-covered face, it was 0.30 eV off (root mean square), and 0.19 eV too low on average. The difference between two contacts on one crystal was 0.22 eV off, which is worse than the 0.17 eV of predicting none, though the difference between two semiconductors under one metal did beat that. These compounds, the ordered alloys and interface energies are unchecked. So these values are this method's, and aren't known to be a real contact's.", "properties": {}}, "notes": ["the 4f electrons of Er are held in the core, as for a trivalent atom", "every interface is clean and at 0 K; the search lets the outer 3 to 4 Å of each crystal mix, which for a reactive metal can take up most or all of the contact, as that may be only 11 Å thick", "the search is short and can miss the lowest arrangement, and the barriers have no image lowering or band bending", "the k-mesh is shifted to leave out the zone's centre, so states at a band's very edge aren't sampled; a negative barrier means that the Fermi level lies in the band, and its size is rough", "VASP supplied the band edges' small steps from the k-mesh to the true extrema, and the spin–orbit shift", "the learned potential was given Y in place of Er"], "caution": "Some of these results are doubtful; see the notes after them.", "electron_barrier_eV": 0.74, "hole_barrier_eV": 1.5, "hse06_band_gap_eV": 2.23, "interface_energy_J_per_m2": -1.8, "interface_energy_with_no_reservoir_J_per_m2": -1.45, "values_are": "means over the cells", "cells_without_a_result": 0, "barrier_standard_error_eV": 0.37, "barrier_standard_error_is": "from the difference between a cell's two interfaces", "chemical_potentials_against_the_elements_eV": {"Ga": -0.53, "P": -0.53, "Mg": -0.09, "Er": -0.09}, "cells": [{"contact_face": "(100)", "contact_strains_percent": [2.4, 2.4], "area_angstrom2": 74.3, "formula": "Er23Ga45Mg15P50", "electron_barrier_eV": 0.53, "hole_barrier_eV": 1.71, "interface_energy_J_per_m2": -1.84, "k_mesh": [4, 4, 1], "largest_force_eV_per_angstrom": 0.093, "relaxation_settled": true, "thickest_mixed_layer_angstrom": 4.6, "contact_atoms": 38, "contact_atoms_over_3.6_angstrom_from_the_semiconductors": 12, "structure_from_the_learned_potential": {"lattice_angstrom": [[3.854, 7.707, 0.0], [-7.707, 3.854, 0.0], [-0.54, 4.032, 39.428]], "species": ["Mg", "Mg", "Mg", "Mg", "Mg", "Ga", "P", "P", "Er", "Er", "Er", "P", "P", "Er", "Er", "P", "Ga", "Ga", "Ga", "Ga", "Er", "Er", "P", "P", "P", "P", "P", "Ga", "Ga", "Ga", "Ga", "Ga", "P", "P", "P", "P", "P", "Ga", "Ga", "Ga", "Ga", "Ga", "P", "P", "P", "P", "P", "Ga", "Ga", "Ga", "Ga", "Ga", "P", "P", "P", "P", "P", "Ga", "Ga", "Ga", "Ga", "Ga", "P", "P", "P", "P", "P", "Ga", "Ga", "Ga", "Ga", "Ga", "P", "P", "P", "P", "P", "Ga", "Ga", "Ga", "Ga", "Ga", "P", "P", "P", "P", "P", "Ga", "Ga", "Ga", "Ga", "Ga", "P", "P", "P", "P", "P", "Er", "Ga", "Ga", "Ga", "Ga", "Ga", "P", "P", "P", "P", "P", "Er", "Er", "Er", "Er", "Er", "Mg", "Mg", "Mg", "Mg", "Mg", "Er", "Er", "Er", "Er", "Er", "Mg", "Mg", "Mg", "Mg", "Mg", "Er", "Er", "Er", "Er", "Er"], "cartesian_positions_angstrom": [[-4.146, 3.774, -16.987], [-1.72, 5.772, -17.025], [-3.901, 8.86, -16.808], [1.155, 2.907, -16.721], [2.146, 7.93, -16.435], [-6.614, 4.055, -15.936], [-1.747, 3.672, -15.409], [-1.943, 7.868, -15.337], [-4.007, 5.939, -14.533], [-3.815, 1.932, -14.033], [0.276, 5.708, -14.592], [1.998, 7.704, -13.862], [-5.749, 3.909, -13.762], [-0.069, 2.018, -13.637], [-3.72, 9.599, -13.598], [-5.758, 7.737, -13.078], [-2.113, 4.361, -12.955], [-1.583, 7.24, -12.862], [-0.022, 4.011, -11.519], [-3.773, 7.538, -11.526], [1.701, 7.661, -11.178], [-5.603, 3.886, -11.096], [-0.0, 9.627, -10.407], [-3.858, 9.658, -10.397], [-0.007, 1.891, -10.384], [0.001, 5.832, -10.142], [-3.866, 5.724, -10.144], [-1.984, 2.058, -8.906], [-1.932, 5.774, -8.803], [1.942, 5.717, -8.787], [-1.872, 9.485, -8.899], [-5.802, 5.86, -8.781], [-5.795, 3.806, -7.559], [1.949, 7.753, -7.553], [-1.928, 3.864, -7.462], [-1.925, 7.685, -7.459], [1.925, 3.86, -7.418], [0.032, 7.715, -6.13], [-3.879, 3.847, -6.131], [-3.834, 7.707, -6.086], [0.005, 0.001, -6.141], [-0.021, 3.857, -6.086], [-3.854, 1.927, -4.769], [-3.854, 5.781, -4.769], [-3.854, 9.634, -4.769], [0.0, 1.927, -4.769], [0.0, 5.781, -4.769], [1.927, 5.781, -3.406], [-1.927, 1.927, -3.406], [-1.927, 5.781, -3.406], [-1.927, 9.634, -3.406], [-5.781, 5.781, -3.406], [1.927, 7.708, -2.044], [-1.927, 3.854, -2.044], [-1.927, 7.708, -2.044], [-5.781, 3.854, -2.044], [1.927, 3.854, -2.044], [-3.854, 7.708, -0.681], [0.0, 0.0, -0.681], [0.0, 3.854, -0.681], [0.0, 7.708, -0.681], [-3.854, 3.854, -0.681], [-3.854, 9.634, 0.681], [0.0, 1.927, 0.681], [0.0, 5.781, 0.681], [0.0, 9.634, 0.681], [-3.854, 5.781, 0.681], [-1.927, 5.781, 2.044], [-1.927, 9.634, 2.044], [-5.781, 5.781, 2.044], [1.927, 5.781, 2.044], [-1.927, 1.927, 2.044], [-1.927, 7.708, 3.406], [-5.781, 3.854, 3.406], [1.927, 3.854, 3.406], [1.927, 7.708, 3.406], [-1.927, 3.854, 3.406], [0.0, 3.854, 4.769], [0.0, 7.708, 4.769], [-3.854, 3.854, 4.769], [-3.854, 7.708, 4.769], [-3.854, 11.561, 4.769], [-0.052, 5.793, 6.145], [-0.041, 9.627, 6.142], [-3.89, 5.788, 6.151], [-3.795, 9.631, 6.158], [0.048, 1.914, 6.138], [1.946, 5.76, 7.374], [-1.92, 1.91, 7.38], [-2.02, 5.796, 7.498], [-5.77, 5.755, 7.565], [-1.898, 9.65, 7.608], [1.889, 7.707, 8.796], [-1.865, 3.776, 8.819], [1.922, 3.872, 8.869], [-5.714, 3.864, 9.044], [-1.999, 7.771, 9.163], [-0.044, 5.724, 9.817], [-3.925, 11.162, 10.178], [-3.651, 3.41, 10.294], [0.097, 8.579, 10.299], [-4.098, 8.531, 10.346], [0.03, 3.118, 10.519], [-0.35, 1.299, 12.028], [0.447, 6.88, 12.29], [-2.662, 4.503, 12.295], [-4.976, 7.537, 12.434], [-1.858, 9.865, 12.661], [-2.274, 7.192, 12.917], [-5.36, 4.839, 12.928], [3.156, 6.352, 12.989], [-3.015, 1.84, 13.062], [0.048, 4.155, 13.146], [-2.709, 4.548, 15.099], [0.398, 6.856, 15.086], [-4.907, 7.482, 15.109], [-0.275, 1.376, 15.109], [-1.856, 9.902, 15.202], [0.076, 4.109, 17.032], [-2.263, 7.207, 17.064], [3.055, 6.392, 17.042], [-2.95, 1.83, 17.087], [-5.351, 4.842, 17.121], [-0.216, 1.411, 18.992], [-2.674, 4.576, 18.933], [-4.838, 7.439, 19.047], [0.311, 6.863, 18.89], [-1.934, 9.873, 19.02], [0.112, 4.097, 20.703], [-2.136, 7.042, 20.977], [2.95, 6.48, 20.537], [-3.078, 1.886, 20.73], [-5.252, 4.841, 21.228]]}, "structure_relaxed_in_r2scan": {"lattice_angstrom": [[3.854, 7.707, 0.0], [-7.707, 3.854, 0.0], [-0.14, 4.059, 38.73]], "species": ["Mg", "Mg", "Mg", "Mg", "Mg", "Ga", "P", "P", "Er", "Er", "Er", "P", "P", "Er", "Er", "P", "Ga", "Ga", "Ga", "Ga", "Er", "Er", "P", "P", "P", "P", "P", "Ga", "Ga", "Ga", "Ga", "Ga", "P", "P", "P", "P", "P", "Ga", "Ga", "Ga", "Ga", "Ga", "P", "P", "P", "P", "P", "Ga", "Ga", "Ga", "Ga", "Ga", "P", "P", "P", "P", "P", "Ga", "Ga", "Ga", "Ga", "Ga", "P", "P", "P", "P", "P", "Ga", "Ga", "Ga", "Ga", "Ga", "P", "P", "P", "P", "P", "Ga", "Ga", "Ga", "Ga", "Ga", "P", "P", "P", "P", "P", "Ga", "Ga", "Ga", "Ga", "Ga", "P", "P", "P", "P", "P", "Er", "Ga", "Ga", "Ga", "Ga", "Ga", "P", "P", "P", "P", "P", "Er", "Er", "Er", "Er", "Er", "Mg", "Mg", "Mg", "Mg", "Mg", "Er", "Er", "Er", "Er", "Er", "Mg", "Mg", "Mg", "Mg", "Mg", "Er", "Er", "Er", "Er", "Er"], "cartesian_positions_angstrom": [[-4.748, 3.728, -16.51], [-1.856, 5.8, -16.625], [-4.3, 8.922, -16.546], [0.827, 2.706, -16.537], [1.471, 7.965, -16.474], [-7.416, 3.889, -15.747], [-1.373, 3.569, -15.305], [-2.148, 8.034, -15.225], [-4.153, 6.122, -14.334], [-3.752, 1.923, -13.806], [0.504, 5.548, -14.428], [2.103, 7.692, -13.904], [-5.724, 3.915, -13.892], [-0.027, 1.99, -13.423], [-3.631, 9.621, -13.411], [-5.713, 7.76, -12.835], [-2.117, 4.416, -13.016], [-1.519, 7.128, -12.92], [-0.086, 4.059, -11.479], [-3.639, 7.531, -11.464], [1.743, 7.624, -11.234], [-5.532, 3.923, -11.197], [0.042, 9.634, -10.5], [-3.781, 9.696, -10.401], [-0.001, 1.869, -10.413], [0.026, 5.869, -10.099], [-3.828, 5.705, -10.112], [-1.967, 2.047, -8.969], [-1.906, 5.776, -8.784], [1.99, 5.727, -8.816], [-1.818, 9.515, -8.96], [-5.798, 5.845, -8.823], [-5.771, 3.81, -7.57], [1.96, 7.758, -7.566], [-1.908, 3.844, -7.47], [-1.91, 7.713, -7.471], [1.943, 3.855, -7.436], [0.045, 7.713, -6.152], [-3.869, 3.848, -6.151], [-3.826, 7.706, -6.108], [0.016, 0.0, -6.17], [-0.001, 3.856, -6.108], [-3.854, 1.927, -4.769], [-3.854, 5.781, -4.769], [-3.854, 9.634, -4.769], [0.0, 1.927, -4.769], [0.0, 5.781, -4.769], [1.927, 5.781, -3.406], [-1.927, 1.927, -3.406], [-1.927, 5.781, -3.406], [-1.927, 9.634, -3.406], [-5.781, 5.781, -3.406], [1.927, 7.708, -2.044], [-1.927, 3.854, -2.044], [-1.927, 7.708, -2.044], [-5.781, 3.854, -2.044], [1.927, 3.854, -2.044], [-3.854, 7.708, -0.681], [0.0, 0.0, -0.681], [0.0, 3.854, -0.681], [0.0, 7.708, -0.681], [-3.854, 3.854, -0.681], [-3.854, 9.634, 0.681], [0.0, 1.927, 0.681], [0.0, 5.781, 0.681], [0.0, 9.634, 0.681], [-3.854, 5.781, 0.681], [-1.927, 5.781, 2.044], [-1.927, 9.634, 2.044], [-5.781, 5.781, 2.044], [1.927, 5.781, 2.044], [-1.927, 1.927, 2.044], [-1.927, 7.708, 3.406], [-5.781, 3.854, 3.406], [1.927, 3.854, 3.406], [1.927, 7.708, 3.406], [-1.927, 3.854, 3.406], [0.0, 3.854, 4.769], [0.0, 7.708, 4.769], [-3.854, 3.854, 4.769], [-3.854, 7.708, 4.769], [-3.854, 11.561, 4.769], [-0.049, 5.796, 6.131], [-0.025, 9.632, 6.136], [-3.897, 5.787, 6.154], [-3.798, 9.635, 6.143], [0.039, 1.911, 6.136], [1.942, 5.778, 7.393], [-1.917, 1.892, 7.422], [-2.012, 5.814, 7.514], [-5.782, 5.759, 7.597], [-1.897, 9.653, 7.61], [1.849, 7.694, 8.824], [-1.865, 3.785, 8.815], [1.883, 3.902, 8.859], [-5.733, 3.861, 9.047], [-2.001, 7.765, 9.135], [-0.051, 5.714, 9.852], [-3.95, 11.136, 10.203], [-3.66, 3.441, 10.316], [0.01, 8.599, 10.397], [-4.085, 8.472, 10.337], [-0.036, 3.07, 10.531], [-0.32, 1.257, 12.123], [0.445, 6.852, 12.295], [-2.661, 4.487, 12.304], [-4.929, 7.506, 12.396], [-1.832, 9.838, 12.539], [-2.245, 7.189, 13.006], [-5.34, 4.807, 12.975], [3.176, 6.302, 12.982], [-2.995, 1.838, 13.085], [0.071, 4.13, 13.121], [-2.712, 4.55, 15.042], [0.427, 6.861, 15.006], [-4.862, 7.48, 15.052], [-0.28, 1.335, 14.996], [-1.855, 9.868, 15.095], [0.062, 4.095, 16.758], [-2.221, 7.199, 16.892], [3.078, 6.379, 16.807], [-2.941, 1.822, 16.84], [-5.354, 4.842, 16.909], [-0.247, 1.376, 18.653], [-2.672, 4.546, 18.629], [-4.895, 7.491, 18.628], [0.376, 6.818, 18.624], [-1.887, 9.889, 18.659], [0.088, 4.095, 20.19], [-2.243, 7.132, 20.624], [3.102, 6.427, 20.249], [-3.06, 1.78, 20.286], [-5.296, 4.902, 20.72]]}}, {"contact_face": "(100)", "contact_strains_percent": [2.4, 2.4], "area_angstrom2": 59.4, "formula": "Er18Ga32Mg12P36", "electron_barrier_eV": 0.95, "hole_barrier_eV": 1.29, "interface_energy_J_per_m2": -1.77, "rough_electron_barriers_at_the_semiconductors_upper_and_lower_faces_from_the_field_in_its_middle_eV": [0.21, 1.69], "k_mesh": [4, 4, 1], "largest_force_eV_per_angstrom": 0.092, "relaxation_settled": true, "thickest_mixed_layer_angstrom": 2.6, "contact_atoms": 30, "contact_atoms_over_3.6_angstrom_from_the_semiconductors": 12, "structure_from_the_learned_potential": {"lattice_angstrom": [[7.707, 0.0, 0.0], [0.0, 7.707, 0.0], [-0.223, 1.909, 36.371]], "species": ["Mg", "Mg", "Mg", "Mg", "Er", "Er", "Er", "Er", "P", "P", "P", "P", "Ga", "Ga", "Er", "Er", "Ga", "Ga", "P", "P", "P", "P", "Ga", "Ga", "Ga", "Ga", "P", "P", "P", "P", "Ga", "Ga", "Ga", "Ga", "P", "P", "P", "P", "Ga", "Ga", "Ga", "Ga", "P", "P", "P", "P", "Ga", "Ga", "Ga", "Ga", "P", "P", "P", "P", "Ga", "Ga", "Ga", "Ga", "P", "P", "P", "P", "Ga", "Ga", "Ga", "Ga", "P", "P", "P", "P", "Ga", "Ga", "Ga", "Ga", "P", "P", "P", "P", "Er", "Er", "Er", "Er", "Mg", "Mg", "Mg", "Mg", "Er", "Er", "Er", "Er", "Mg", "Mg", "Mg", "Mg", "Er", "Er", "Er", "Er"], "cartesian_positions_angstrom": [[0.146, 0.003, -14.148], [0.145, 3.857, -14.148], [4.186, 3.856, -13.998], [4.186, 0.003, -13.998], [2.149, 1.932, -12.106], [2.149, 5.786, -12.107], [6.01, 1.933, -11.743], [6.01, 5.787, -11.743], [0.254, 0.006, -11.532], [0.254, 3.861, -11.532], [4.011, 0.007, -11.134], [4.011, 3.86, -11.134], [1.0, 1.918, -9.425], [0.998, 5.772, -9.427], [3.69, 1.929, -8.857], [3.689, 5.783, -8.857], [6.439, 1.926, -8.77], [6.439, 5.78, -8.769], [1.928, 7.707, -7.652], [1.928, 3.853, -7.652], [5.717, 3.855, -7.474], [5.717, 0.001, -7.474], [3.743, 3.854, -6.093], [3.743, 0.001, -6.093], [0.059, 3.853, -6.162], [0.059, -0.0, -6.162], [3.854, 5.781, -4.769], [3.854, 1.927, -4.769], [0.0, 5.781, -4.769], [0.0, 1.927, -4.769], [5.781, 1.927, -3.406], [5.781, 5.781, -3.406], [1.927, 1.927, -3.406], [1.927, 5.781, -3.406], [5.781, 3.854, -2.044], [5.781, 0.0, -2.044], [1.927, 3.854, -2.044], [1.927, 0.0, -2.044], [0.0, 0.0, -0.681], [0.0, 3.854, -0.681], [3.854, 0.0, -0.681], [3.854, 3.854, -0.681], [0.0, 1.927, 0.681], [0.0, 5.781, 0.681], [3.854, 1.927, 0.681], [3.854, 5.781, 0.681], [1.927, 5.781, 2.044], [1.927, 1.927, 2.044], [5.781, 5.781, 2.044], [5.781, 1.927, 2.044], [1.927, 0.0, 3.406], [1.927, 3.854, 3.406], [5.781, 0.0, 3.406], [5.781, 3.854, 3.406], [3.854, 3.854, 4.769], [3.854, 0.0, 4.769], [7.708, 3.854, 4.769], [7.708, 0.0, 4.769], [3.852, 5.78, 6.149], [3.853, 1.926, 6.15], [7.707, 5.78, 6.149], [7.706, 1.926, 6.15], [5.78, 1.926, 7.485], [1.926, 5.78, 7.484], [1.926, 1.926, 7.485], [5.78, 5.78, 7.483], [1.927, 7.705, 8.869], [1.927, 3.854, 8.869], [5.78, 3.854, 8.868], [5.78, 7.704, 8.868], [0.0, 3.851, 10.203], [3.855, 3.851, 10.203], [0.0, 7.704, 10.203], [3.855, 7.704, 10.203], [3.854, 5.775, 11.788], [0.0, 1.922, 11.787], [3.854, 1.922, 11.788], [0.0, 5.775, 11.787], [5.781, 7.7, 12.722], [5.781, 3.846, 12.722], [1.929, 7.7, 12.719], [1.929, 3.846, 12.719], [3.857, 5.768, 14.674], [0.008, 5.768, 14.661], [3.857, 1.914, 14.674], [0.008, 1.914, 14.661], [1.919, 7.695, 16.562], [1.919, 3.841, 16.562], [5.793, 7.695, 16.558], [5.793, 3.842, 16.558], [3.853, 1.914, 18.38], [3.853, 5.768, 18.38], [0.016, 1.914, 18.448], [0.016, 5.768, 18.448], [1.985, 7.697, 20.311], [1.985, 3.844, 20.311], [5.737, 7.695, 20.273], [5.737, 3.841, 20.273]]}, "structure_relaxed_in_r2scan": {"lattice_angstrom": [[7.707, 0.0, 0.0], [0.0, 7.707, 0.0], [-0.063, 1.915, 36.103]], "species": ["Mg", "Mg", "Mg", "Mg", "Er", "Er", "Er", "Er", "P", "P", "P", "P", "Ga", "Ga", "Er", "Er", "Ga", "Ga", "P", "P", "P", "P", "Ga", "Ga", "Ga", "Ga", "P", "P", "P", "P", "Ga", "Ga", "Ga", "Ga", "P", "P", "P", "P", "Ga", "Ga", "Ga", "Ga", "P", "P", "P", "P", "Ga", "Ga", "Ga", "Ga", "P", "P", "P", "P", "Ga", "Ga", "Ga", "Ga", "P", "P", "P", "P", "Ga", "Ga", "Ga", "Ga", "P", "P", "P", "P", "Ga", "Ga", "Ga", "Ga", "P", "P", "P", "P", "Er", "Er", "Er", "Er", "Mg", "Mg", "Mg", "Mg", "Er", "Er", "Er", "Er", "Mg", "Mg", "Mg", "Mg", "Er", "Er", "Er", "Er"], "cartesian_positions_angstrom": [[-0.054, 0.0, -14.169], [-0.054, 3.853, -14.169], [4.003, 3.853, -14.041], [4.003, 0.0, -14.041], [1.97, 1.926, -12.288], [1.97, 5.78, -12.289], [5.759, 1.926, -11.845], [5.759, 5.78, -11.846], [0.058, -0.0, -11.584], [0.057, 3.854, -11.584], [3.797, -0.001, -11.244], [3.797, 3.853, -11.244], [0.594, 1.927, -9.807], [0.589, 5.78, -9.811], [3.327, 1.927, -9.026], [3.323, 5.78, -9.027], [6.171, 1.928, -8.796], [6.169, 5.782, -8.796], [1.969, 7.708, -7.606], [1.969, 3.853, -7.606], [5.747, 3.854, -7.472], [5.747, 0.001, -7.472], [3.78, 3.854, -6.12], [3.78, 0.0, -6.12], [0.078, 3.854, -6.178], [0.078, 0.0, -6.178], [3.854, 5.781, -4.769], [3.854, 1.927, -4.769], [0.0, 5.781, -4.769], [0.0, 1.927, -4.769], [5.781, 1.927, -3.406], [5.781, 5.781, -3.406], [1.927, 1.927, -3.406], [1.927, 5.781, -3.406], [5.781, 3.854, -2.044], [5.781, 0.0, -2.044], [1.927, 3.854, -2.044], [1.927, 0.0, -2.044], [0.0, 0.0, -0.681], [0.0, 3.854, -0.681], [3.854, 0.0, -0.681], [3.854, 3.854, -0.681], [0.0, 1.927, 0.681], [0.0, 5.781, 0.681], [3.854, 1.927, 0.681], [3.854, 5.781, 0.681], [1.927, 5.781, 2.044], [1.927, 1.927, 2.044], [5.781, 5.781, 2.044], [5.781, 1.927, 2.044], [1.927, 0.0, 3.406], [1.927, 3.854, 3.406], [5.781, 0.0, 3.406], [5.781, 3.854, 3.406], [3.854, 3.854, 4.769], [3.854, 0.0, 4.769], [7.708, 3.854, 4.769], [7.708, 0.0, 4.769], [3.85, 5.78, 6.152], [3.85, 1.926, 6.152], [7.704, 5.78, 6.152], [7.704, 1.926, 6.152], [5.777, 1.923, 7.511], [1.923, 5.777, 7.512], [1.923, 1.923, 7.512], [5.777, 5.777, 7.51], [1.921, 7.704, 8.894], [1.921, 3.85, 8.894], [5.774, 3.85, 8.892], [5.774, 7.703, 8.893], [-0.007, 3.847, 10.247], [3.848, 3.847, 10.248], [-0.007, 7.701, 10.247], [3.848, 7.701, 10.248], [3.847, 5.773, 11.795], [-0.008, 1.92, 11.789], [3.847, 1.92, 11.795], [-0.008, 5.773, 11.789], [5.772, 7.699, 12.75], [5.772, 3.845, 12.75], [1.92, 7.699, 12.746], [1.92, 3.845, 12.746], [3.839, 5.771, 14.638], [-0.004, 5.771, 14.626], [3.839, 1.917, 14.638], [-0.004, 1.917, 14.626], [1.893, 7.698, 16.387], [1.893, 3.844, 16.387], [5.794, 7.698, 16.376], [5.794, 3.844, 16.376], [3.839, 1.916, 18.205], [3.838, 5.77, 18.205], [-0.009, 1.916, 18.26], [-0.009, 5.77, 18.26], [1.973, 7.697, 20.161], [1.973, 3.843, 20.161], [5.71, 7.696, 20.114], [5.71, 3.842, 20.114]]}}], "notes_on_the_results": {"known_limit": "Where our DFT code holds a lanthanide's 4f shell in the core, it uses pslibrary's PAW files with an added f projector. That projector was set by agreement with VASP, so a repeat in VASP isn't wholly independent. ", "notes": ["in cells 1 and 2 the two interfaces together are rich in the semiconductor's anions, as the search could choose among a face's endings and add atoms; a real contact with fewer to draw on could have another barrier", "in all of its cells the two crystals have mixed, so the interface isn't abrupt: the barrier there is that of the mixed layer found, and not of the contact's own crystal and face, and the interface energy includes the heat of that reaction, as far as this thin cell and short search let it go", "the search could add or remove atoms at the chemical potentials given, as if from a reservoir, and the interface energy includes what that gained; had the two crystals been their only source, with pure elements left over, the same cells would give −1.45 J/m², or less if those elements reacted in turn"]}, "run_times": ["structure search with the learned potential PET-MAD, 4 runs (98 to 133 atoms): 389 to 748 s each on 16 vCPUs (AMD EPYC, Intel Xeon).", "r²SCAN relaxation in our DFT code, 2 runs (98 to 133 atoms): 196 to 238 s each on 16 vCPUs (AMD EPYC).", "r²SCAN single point in our DFT code (133 atoms): 1,310 s on 16 vCPUs (AMD EPYC).", "r²SCAN single point in our DFT code (98 atoms): 98 s on 16 vCPUs (AMD EPYC)."]}